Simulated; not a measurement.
{"formula": "Ba8AgIn2", "space_group": "C2/m", "property": "plasma frequency and Fermi velocity", "method": {"name": "r²SCAN", "program": "The DFT code and BoltzTraP2 26.3.1", "known_error": "In our tests on 28 metals, its plasma frequencies missed the measured ones by 13% in the median and were mostly too high, most of all in the magnets Fe and FeSn, at 1.7 and 2.6 times the measured."}, "notes": ["BoltzTraP2 interpolated the bands from 352 irreducible k-points. The sums over the Fermi surface are at 300 K, without spin–orbit coupling. The plasma frequency is Drude's, unscreened. All electrons are taken to have one mean free path λ, which isn't calculated. Correlations that make electrons heavier are left out.", "These are the figures of the magnetic order that is given, and can change much with that order."], "caution": "The crystal's structure or ground state is in some doubt; see the notes after the results.", "structure": {"cell": {"a": 21.34, "b": 6.003, "c": 8.318, "beta": 107.3}, "sites": [["Ba", "4i", 0.0997, 0, 0.438], ["Ba", "4i", 0.1613, 0, 0.9597], ["Ba", "4i", 0.2935, 0, 0.7006], ["Ba", "4i", 0.4705, 0, 0.2068], ["Ag", "2a", 0, 0, 0], ["In", "4i", 0.3155, 0, 0.2943]], "relaxed_in": "r²SCAN", "starting_structure": "a calculated one from the Alexandria database"}, "values": {"plasma_frequency_eV": 1.21, "rms_fermi_velocity_1e5_m_per_s": 1.94, "resistivity_times_mean_free_path_1e-16_ohm_m2": 69.3, "lowest_plasma_frequency_eV": 0.81, "highest_plasma_frequency_eV": 1.71, "resistivity_times_mean_free_path_along_best_axis_1e-16_ohm_m2": 37.3, "resistivity_times_mean_free_path_along_worst_axis_1e-16_ohm_m2": 135}, "ground_state": {"method": "r²SCAN", "program": "dft", "energy_above_hull_meV_per_atom": 16, "magnetic_order": "antiferromagnetic"}, "notes_on_the_results": {"notes": ["The plasma frequency is 1.71 eV along b, 0.89 at 7° from a and 0.81 at 7° from the normal to the ab plane, with a root mean square of 1.21. On their own k-mesh, these sums have 0.69 states per eV and atom at the Fermi level.", "The resistivity times λ is 37.3 × 10⁻¹⁶ Ω m² along b, 110 at 12° from a and 135 at 12° from the normal to the ab plane, with a harmonic mean of 69.3.", "The remaining notes are on the crystal's structure and ground state.", "Only some starts reach its moments, and DFT often gives such a metal moments that the real one lacks, so this one's may not be real."]}, "run_times": {"this_property": ["r²SCAN single point with band energies, 5 runs (11 atoms, 200 k-points, spin-polarised): from 95 s (bands at 57 k-points) to 2.8 min (bands at 320 k-points) on 16 vCPUs (AMD EPYC), summing to 11 min.", "BoltzTraP2, band interpolation and Boltzmann transport, 3 runs (11 atoms, 16 bands): from 2 s (57 irreducible k-points) to 4 s (352 irreducible k-points) on 4 vCPUs (AMD EPYC), summing to 9 s.", "Together these used 3.0 vCPU-hours."]}}